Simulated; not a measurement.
{"formula": "C14H22N2NiO4S4", "space_group": "P-1", "property": "spin–orbit splittings at the band edges", "method": {"name": "r²SCAN with spin–orbit coupling", "program": "dft", "known_error": "In our tests on 11 semiconductors with no atom heavier than tellurium, r²SCAN's split-off energies were typically 5% under the measured ones (in Carrier and Wei, arXiv:cond-mat/0403409), while its gaps are usually too narrow, and its spin splittings have had only one test against measurement (Sakano et al., arXiv:1205.3005)."}, "notes": ["The bands, and so the gap, were made self-consistent with spin–orbit coupling, with no atom moved.", "The crystal has an inversion, which with time reversal keeps every level twofold, so no band's spins are split.", "Coordinates of k are in the reciprocal axes of the conventional cell."], "caution": "The crystal's structure or ground state is in some doubt; see the notes after the results.", "values": {"r²SCAN_gap_without_the_coupling_eV": 1.34, "r²SCAN_gap_with_the_coupling_eV": 1.33, "valence_top_at": "zone-boundary point k = (0.5, −0.5, 0.5)", "conduction_bottom_at": "zone-boundary point k = (0.5, 0, −0.5)", "valence_split_off_energy_eV": 0.17, "valence_spin_splitting_meV": 0, "valence_spin_splitting_coefficient_α_eV_Å": 0, "conduction_spin_splitting_meV": 0, "conduction_spin_splitting_coefficient_α_eV_Å": 0}, "structure": {"cell": {"a": 7.489, "b": 7.804, "c": 8.447, "alpha": 100.5, "beta": 97.98, "gamma": 104.64}, "sites": [["N", "2i", 0.3139, 0.2949, 0.7673], ["H", "2i", 0.0902, 0.0652, 0.7552], ["H", "2i", 0.1015, 0.1431, 0.5708], ["H", "2i", 0.1968, 0.8574, 0.5526], ["H", "2i", 0.2355, 0.3806, 0.8077], ["H", "2i", 0.3386, 0.3929, 0.5558], ["H", "2i", 0.3435, 0.7436, 0.2917], ["H", "2i", 0.3712, 0.959, 0.7309], ["H", "2i", 0.3559, 0.0652, 0.4003], ["H", "2i", 0.3647, 0.6804, 0.4799], ["H", "2i", 0.4005, 0.2829, 0.8688], ["H", "2i", 0.4794, 0.4879, 0.2707], ["Ni", "1a", 0, 0, 0], ["C", "2i", 0.0533, 0.6222, 0.8545], ["C", "2i", 0.1845, 0.1158, 0.6754], ["C", "2i", 0.2454, 0.7312, 0.9623], ["C", "2i", 0.2961, 0.9864, 0.6217], ["C", "2i", 0.4367, 0.0619, 0.5182], ["C", "2i", 0.4346, 0.3782, 0.6593], ["C", "2i", 0.4462, 0.7429, 0.397], ["O", "2i", 0.0318, 0.4644, 0.7828], ["O", "2i", 0.3707, 0.6553, 0.9735], ["S", "2i", 0.1197, 0.2685, 0.1585], ["S", "2i", 0.2705, 0.9524, 0.0576]], "relaxed_in": "r²SCAN+rVV10", "starting_structure": "a measured one from the Crystallography Open Database"}, "ground_state": {"method": "r²SCAN+rVV10", "program": "dft", "energy_above_hull_meV_per_atom": 131, "magnetic_order": "none"}, "notes_on_the_results": {"notes": ["Without the coupling, the valence edge at the zone-boundary point k = (0.5, −0.5, 0.5) has three levels within 284 meV. With it, the second pair of levels there lies 184 meV lower than the first, and the third 344 meV lower. That fits one threefold level which the crystal field has split, with a split-off energy of 167 meV, though the levels' orbitals weren't examined.", "Without the coupling, the conduction edge isn't a threefold level that lies clear of the other bands, so it gets no split-off energy.", "The remaining notes are on the crystal's structure and ground state.", "In our tests on crystals of molecules, so narrow a gap in r²SCAN+rVV10 was typically 40 to 50% narrower than HSE06's."]}, "run_times": {"this_property": ["r²SCAN single point, 2 runs (47 atoms): 6 s (3×3×3 k-mesh) and 13 s (96 k-points) on 16 vCPUs (AMD EPYC).", "r²SCAN single point with band energies, 3 runs (47 atoms, 3×3×3 k-mesh): from 17 s (bands at 45 k-points) to 35 s (bands at 118 k-points) on 16 vCPUs (Intel Xeon), summing to 79 s.", "r²SCAN+SOC single point with band energies (47 atoms, 3×3×3 k-mesh, with a search for the band edges over many further k-points): 17 s on 16 vCPUs (AMD EPYC).", "Together these used 31 vCPU-minutes."]}}